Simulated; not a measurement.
{"formula": "ZrSiS", "space_group": "P4/nmm", "property": "the elastic constants, and the bulk, shear and Young's moduli, in a hybrid", "method": {"name": "small strains in a hybrid, starting from the crystal as relaxed in PBE0", "program": "dft", "run_in": "PBE0", "as_run": ["The DFT code strained the relaxed crystal in PBE0. Its stresses aren't corrected for its coarse k-mesh, since r²SCAN may not hold this insulator's state."], "in_general": "The crystal is strained slightly along each independent direction, in the hybrid that relaxed it and its own magnetic order. Each cell's atoms are relaxed on a coarse k-mesh, and r²SCAN's change of stress on a fine one corrects for that, except in a magnetic or correlated insulator, or where a strain nearly closes r²SCAN's gap. The moduli are Hill's means at 0 K. The DFT code relaxes the crystal and each strained cell's atoms, and gives the stresses. Our own scripts combine them and fit the constants."}, "notes": ["The DFT code strained the relaxed crystal in PBE0. Its stresses aren't corrected for its coarse k-mesh, since r²SCAN may not hold this insulator's state."], "values": {"bulk_modulus_in_GPa": 142, "shear_modulus_in_GPa": 103, "Young's_modulus_in_GPa": 249}, "structure": {"origin_choice": 2, "cell": {"a": 3.544, "c": 8.033}, "sites": [["Zr", "2c", 0.25, 0.25, 0.2701], ["Si", "2a", 0.75, 0.25, 0], ["S", "2c", 0.25, 0.25, 0.6215]], "relaxed_in": "PBE0", "starting_structure": "a measured one from the Crystallography Open Database"}, "notes_on_the_results": {"notes": ["Elastic constants in GPa (atoms relaxed under strains of about 1%, x along a and y in the plane of a and b): C₁₁ = 292, C₁₂ = 70.6, C₁₃ = 77.0, C₃₃ = 246, C₄₄ = 95.4, C₆₆ = 128.", "A polycrystal, by Hill's mean: bulk modulus 142 GPa, shear modulus 103 GPa, Young's modulus 249 GPa, Poisson's ratio 0.21."]}, "run_times": {"this_calculation": ["PBE0 relaxation in a fixed cell for the elastic constants, 5 runs (6 atoms, 147 k-points): from 27 s (3 steps) to 94 s (5 steps) on 16 vCPUs (AMD EPYC), summing to 4.9 min."]}}